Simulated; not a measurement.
{"formula": "AgCu2O4", "space_group": "P-1", "property": "relaxed structure and formation energy", "method": {"name": "r²SCAN", "program": "dft", "known_error": "On oxides and halides in our tests, it missed measured formation enthalpies by 0.07 eV per atom and volumes by 1% on average. Its competing phases and elements may have used any of our builds. Put on one zero, their energies agreed within 0.13 meV per atom in nine of ten, but about one magnetic run in fifty ended in another state."}, "notes": ["A learned potential took the relaxation's first steps, and DFT finished it. No distortion of lower symmetry was looked for, except any that an order of spins or orbitals brings, so the crystal may be unstable against one.", "The hull is built from a list of measured and predicted phases of these elements, in the same method. Most of those were relaxed by a learned potential and then loosely by DFT, which in a few left the potential's cell as it was.", "In our tests the cohesive energies of 22 transition metals missed by 0.4 eV per atom on average, and a compound carries its elements' errors in proportion.", "The states at the Fermi level are averaged over about 0.1 eV.", "A label such as Cu1 counts that element's sites, in the structure's order.", "The formation energy is relative to fcc Ag, fcc Cu and O₂ molecules.", "Our list of phases has no other structure of this formula, so none was compared.", "The relaxed crystal is itself among the listed phases, one from the Materials Project.", "r²SCAN binds monovalent Cu in oxides too weakly against divalent Cu and the metal, by about 0.1 eV for each Cu atom in our test against measurement. So it makes Cu₂O unstable against CuO and Cu, though the real one is stable."], "caution": "Some of these results are doubtful; see the notes after them.", "values": {"formation_energy_eV_per_atom": -0.442, "energy_above_hull_meV_per_atom": 75, "cohesive_energy_eV_per_atom": 3.59, "band_gap_eV": 0.0, "states_at_fermi_level_per_eV_per_atom": 0.43, "unenhanced_sommerfeld_coefficient_mJ_per_K2_per_mol_of_atoms": 1.0, "density_g_per_cm3": 5.74, "volume_Å3_per_atom": 12.35, "magnetic_order": "none", "dimensions_of_bonding": 3, "is_polar": false, "nearest_neighbours_Å": {"Cu–O": 1.81, "Ag–O": 2.08}, "neighbours": {"Ag": "6 O (4 at 2.08 and 2 at 2.99 Å) [AgO₄ square; 2 more O at 3.37 Å]", "Cu1": "4 O (2 at 1.81 and 2 at 1.82 Å) [CuO₄ square, angles 84 to 96°]", "Cu2": "4 O at 1.85 Å [CuO₄ square, angles 82 to 98°]", "O1": "2 Cu at 1.81 and 1.85 Å (96° apart) and 1 Ag at 2.08 Å", "O2": "2 Cu at 1.82 and 1.85 Å (96° apart) and 2 Ag at 2.08 and 2.99 Å"}, "shortest_distances_of_other_pairs_Å": {"Cu–Cu": 2.73, "Ag–Cu": 3.12, "Ag–Ag": 3.64}, "lowest_mixture_of_other_formulas": [{"formula": "AgCuO2", "space_group": "P6_3/mmc", "share_of_atoms": 0.571, "formation_energy_eV_per_atom": -0.511}, {"formula": "Cu3O4", "space_group": "P2_1/c", "share_of_atoms": 0.333, "formation_energy_eV_per_atom": -0.668, "structure_is_by_analogy": true}, {"formula": "O2", "space_group": "C2/m", "share_of_atoms": 0.095, "formation_energy_eV_per_atom": -0.028, "structure_is_from": "the Materials Project"}], "energy_above_that_mixture_meV_per_atom": 75}, "structure": {"cell": {"a": 3.638, "b": 4.611, "c": 5.252, "alpha": 82.49, "beta": 87.16, "gamma": 82.11}, "sites": [["Ag", "1a", 0, 0, 0], ["Cu", "1f", 0.5, 0, 0.5], ["Cu", "1g", 0, 0.5, 0.5], ["O", "2i", 0.1739, 0.2242, 0.2807], ["O", "2i", 0.3025, 0.2479, 0.7285]], "relaxed_in": "r²SCAN", "before_relaxation": {"source": "a calculated one from the Materials Project", "space_group": "P-1", "cell": {"a": 3.617, "b": 4.613, "c": 5.247, "alpha": 82.26, "beta": 86.68, "gamma": 82.57}, "sites": [["Ag", "1a", 0, 0, 0], ["Cu", "1f", 0.5, 0, 0.5], ["Cu", "1g", 0, 0.5, 0.5], ["O", "2i", 0.1707, 0.2218, 0.2815], ["O", "2i", 0.3067, 0.2509, 0.7285]]}}, "notes_on_the_results": {"notes": ["Through its 6 O, Ag shares edges with 2 Ag and 2 Cu, and corners with 8 Cu. Through its 4 O, Cu1 shares edges with 2 Ag and 2 Cu, and corners with 2 Ag. Through its 4 O, Cu2 shares edges with 2 Cu, and corners with 6 Ag.", "The AgCuO₂ in the mixture lies 28 meV per atom below a measured form, which is in space group C2/m (COD 1509290).", "No lower state came from starting with parallel or opposed spins. The relaxation ended with a net 0.06 μB in its cell of 7 atoms, which counts as only a trace, so the final run had no spin.", "By the formula's charges, there are holes on its Cu, its Ag or its anions, which r²SCAN may spread too far. So the real crystal may have moments or a gap, as most other salts with such holes do in our calculations."]}, "run_times": {"relaxation_and_ground_state": ["The learned potential PET-MAD, first guess at the structure, which DFT may not use (7 atoms): 15 s on 4 vCPUs (AMD EPYC).", "r²SCAN single point, 11 runs (7 atoms): from 16 s (105 k-points, spin-polarised) to 55 s (224 k-points, spin-polarised, light settings) on 4 vCPUs (Intel Xeon), summing to 5.1 min.", "r²SCAN single point, 7 runs: from 7 s (7 atoms, 1,008 k-points) to 19 s (14 atoms, 120 k-points, spin-polarised, light settings) on 16 vCPUs, summing to 99 s.", "r²SCAN relaxation, 2 runs (7 atoms, 450 k-points, spin-polarised, 11 steps): 76 to 91 s each on 16 vCPUs (Intel Xeon).", "r²SCAN single point with band energies (7 atoms, 540 k-points, bands at 1,294 k-points): 21 s on 16 vCPUs (Intel Xeon).", "Together these used 98 vCPU-minutes."]}}